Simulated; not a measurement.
{"formula": "Sr2CaMoO6", "space_group": "P2_1/c", "property": "point defect", "of": {"defect": "O vacancy", "site": ["O", "4e", 0.3644, 0.2322, 0.0475]}, "method": {"name": "r²SCAN supercell at one k-point, searched from several starting structures in PBEsol, corrected for its size, and set against HSE06's band edges", "program": "VASP 6.6.1, with our DFT code for the band edges and the permittivity, and pydefect 0.10.1 for the correction", "known_error": "Seven anion vacancies' levels were 0.6 eV from measured ones on average; formation energies were 0.5 eV off for Schottky and Frenkel pairs, nearly all in halides, and a like calculation of neutral oxygen vacancies was 0.8 eV off."}, "notes": ["In such a compound of Mo, HSE06's gap may be too wide as well as too narrow, and the levels' depths err with it. The edges' error also passes into the formation energies of charged states, and of those with a shallow or localised carrier.", "The remaining notes are on the crystal's structure and ground state.", "The gap in r²SCAN is typically 20 to 30% too narrow, by our tests."], "caution": "Some of these results are doubtful; see the notes after them.", "values": {"host_band_gap_eV": 3.78, "stable_charges": [2, 1, 0], "further_charges_may_be_stable": true, "transition_levels": [{"charges": "+2/+1", "above_valence_band_eV": 2.65, "below_conduction_band_eV": 1.13, "kind": "electron localised at the defect"}, {"charges": "+1/0", "above_valence_band_eV": null, "below_conduction_band_eV": null}], "formation_energy_with_fermi_level_at_valence_band_top_eV": {"+2": -5.33, "+1": -2.68, "0": null}, "formation_energy_with_fermi_level_in_mid_gap_eV": -1.55, "growth_for_these_energies": {"favours_the_defect": "most", "chemical_potentials_from_elements_at_0_K_eV": {"O": -3.66}, "in_equilibrium_with": ["elemental Mo", "solid CaO from the Materials Project", "solid SrO from the Materials Project"]}, "opposite_growth": {"chemical_potentials_from_elements_at_0_K_eV": {"O": -1.1}, "in_equilibrium_with": ["O₂ gas at 1000 K and 1 bar"], "adds_to_formation_energy_eV": 2.56}, "unpaired_electrons": {"+2": 0, "+1": 1}, "capture_of_a_carrier": {"charge_before": 1, "captures": "hole", "zero_phonon_line_eV": 2.65, "relaxation_energy_eV": 0.83, "mean_phonon_energy_meV": 78, "huang_rhys_factor": 10.7, "classical_barrier_to_nonradiative_capture_eV": 1.0, "emission_peak_if_radiative_eV": 1.82, "emission_width_at_300_K_eV": 0.63}}, "structure": {"cell": {"a": 5.749, "b": 5.871, "c": 9.979, "beta": 124.98}, "sites": [["Sr", "4e", 0.2583, 0.044, 0.7486], ["Ca", "2a", 0, 0, 0], ["Mo", "2d", 0.5, 0, 0.5], ["O", "4e", 0.191, 0.0268, 0.2733], ["O", "4e", 0.2714, 0.687, 0.04], ["O", "4e", 0.3644, 0.2322, 0.0475]], "relaxed_in": "r²SCAN", "starting_structure": "a measured one from the Crystallography Open Database"}, "ground_state": {"method": "r²SCAN", "program": "our DFT code", "energy_above_hull_meV_per_atom": 0, "magnetic_order": "none"}, "notes_on_the_results": {"notes": ["Charges from +2 to 0 were calculated, in a supercell of 80 atoms whose images lie 11.5 Å apart. There, at one mean-value k-point, away from Γ, VASP relaxed eight defect structures with PBEsol, and then, with r²SCAN, the best at each charge that the defect held. A relaxation stops, often at its first step in the second functional, once it is predicted to gain under 4 meV more in the first or 8 meV in the second, and that gain is counted. One that runs out of steps may have up to 50 meV left. The size correction (after Kumagai and Oba) uses a static permittivity of 21 to 25 by axis. Of three sites it is on the one that is lowest at a charge of +2, by 0.00 and 0.07 eV in PBEsol. Its other charges were started only there, and on another site its levels may differ.", "Aligned by the mean electrostatic potential, HSE06's valence-band top lies 0.74 eV below r²SCAN's, and its conduction-band bottom 0.27 eV above r²SCAN's, whose gap is 2.78 eV with the supercell's settings. Unless it is said below, a deep level stays put while those edges move, so its depth changes by that edge's shift.", "At the level (+2/+1) the electron is localised on a single Mo (one with 5 O neighbours). Its energy is taken from the orbital that it fills, in the distorted cell with that orbital empty, since r²SCAN would spread it out, and moves with the conduction-band bottom from r²SCAN to HSE06. The level (+1/0) isn't given: a further electron may well be held like the one before it, but this method can't show how deeply. It isn't known whether the defect can turn negative.", "At a charge of +2, its nearest Mo (at first 1.93 Å away) moves about 0.25 Å outwards, and its nearest Ca (at first 2.31 Å away) moves about 0.05 Å outwards. At a charge of +1 the defect has the localised electron. 72% of its orbital is on one Mo. The Mo's 5 bonds to O, of 1.78 to 1.88 Å, lengthen by between 0.00 and 0.07 Å.", "At a charge of +1 the defect can capture a hole from the valence-band top, which frees 2.65 eV. The atoms then move, by 2.1 amu^½ Å in mass-weighted distance, and give 0.83 eV to phonons, so the emission peaks at 1.82 eV. Of that relaxation, 0.28 eV is the correction for the cell's size, mostly for the ions' polarisation beyond it. The motion and its forces are only those within the cell. By the forces that set off that motion, the phonons' mean energy is 78 meV, and so the Huang–Rhys factor is 11. That makes the band 0.60 eV wide at half its height in the cold, and 0.63 eV at 300 K. The two states' parabolas cross 1.0 eV up, which is the classical barrier to capture without light. Any error in HSE06's gap passes into these energies. Stiff modes rule the phonons' mean energy, so the Huang–Rhys factor is a lower bound. The hole is taken from its band's edge, though by this method it first traps itself in this crystal, by 0.89 eV, which would lower the zero-phonon line by as much. In our tests in GaN, this method's emission peaks were 0.15 to 0.9 eV too low.", "By this method an electron also traps itself in the perfect crystal, by 0.35 eV, so no more than the rest of its depth binds it to the defect.", "These numbers aren't settled, and are only for information. With the Fermi level at the valence-band top, the formation energy came out at 1.08 eV or less at a charge of 0. A bound isn't a run's energy, but that of the next charge with a weakly bound carrier added.", "O₂ is taken as no richer than at 1000 K and 1 bar, and all else is at 0 K. With the Fermi level less than 2.68 eV above the valence-band top its energy is below zero, so it would form until it had pushed the Fermi level back."]}, "run_times": {"this_property": ["Our DFT code, r²SCAN single point (20 atoms, 36 k-points): 19 s on 4 vCPUs (AMD EPYC).", "Our DFT code, HSE06 single point with band energies (20 atoms, 36 k-points, bands at 6 k-points): 3.0 min on 16 vCPUs (AMD EPYC).", "Our DFT code, r²SCAN single point with band energies (20 atoms, 64 k-points, bands at 4 k-points): 29 s on 4 vCPUs (AMD EPYC).", "Our DFT code, r²SCAN DFPT Γ-point phonons, permittivity and Born charges with their ground state (20 atoms, 60 k-points, further k-points of its own for the field's response): 63 s on 16 vCPUs (AMD EPYC).", "pydefect, finite-size charge corrections, 9 runs: 2 s each on 4 vCPUs (Intel Xeon), summing to 18 s.", "Its runs, timed or not, include those on the perfect crystal, and any on an element, but not those behind its hull of competing phases."]}}